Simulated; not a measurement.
{"reaction": "Pt(iPr-fmd)2 → Pt(iPr-fmd) + iPr-fmd", "what": "Loss of iPr-fmd from bis(N,N'-diisopropylformamidinato)platinum as a radical, in the gas", "ligands": {"iPr-fmd": "N,N'-diisopropylformamidinato"}, "about": "Each species is calculated as one uncharged molecule in vacuum, in its lowest form found, whatever its form in a real solid, liquid or vapour. Molecules are chosen to fill series, and some have never been made.", "series": ["Loss of iPr-fmd from M(iPr-fmd)2 as a radical, in the gas", "Loss of X from PtX2 as a radical, in the gas"], "method": {"program": "The DFT code, in Gaussian basis sets, with all electrons and scalar relativity (X2C).", "structures": "Shapes, conformers and spins were searched with the learned potential OrbMol-v2. The lowest few of each spin were then relaxed in PBE0-D3(BJ), which also gave the harmonic vibrations. That used x2c-TZVPPall on C and H, and the energies' basis on other atoms.", "energies": "Single points on those structures, each with a search for lower electronic states, in x2c-TZVPPall (quadruple zeta from K on) with added diffuse functions, and with no counterpoise correction. Open shells are unrestricted, and so is a singlet where that lowers it. Each species has the spin that is lowest in ωB97M-V, which is the main method. ωB97M(2) is a double hybrid. Its second-order term can fail badly for a partly filled d shell, above all in the first row.", "thermal_terms": "An ideal gas at 1 bar, of rigid rotors with PBE0-D3(BJ)'s unscaled harmonic vibrations. The entropy of modes under about 100 cm⁻¹ is damped by Grimme's formula. Only one conformer counts, so entropies and free energies of floppy molecules are rough. All the methods share these terms, and the spin–orbit shift.", "charges_and_bond_orders": "Intrinsic charges and spin populations come from the DFT code's own form of intrinsic atomic orbitals, and bond orders are Wiberg–Mayer indices in similar orbitals.", "spin_orbit_coupling": "Its shift is that of self-consistent two-component PBE0, in a triple-zeta basis with spin–orbit core potentials on heavy atoms. A light degenerate radical has its first-order lowering instead, and a free F, Cl or Br atom has its hydride's shift plus that lowering (an atom's from the DFT code's built-in PBE atom)."}, "check_against_measurements": "This reaction counts as unchecked, as the check had too few cases like it. On 30 measured transition metals' bond enthalpies (nearly all to F, Cl or methyl, and none of them to Zr or Hf), ωB97M-V is off by a mean of 18 kJ/mol (4.8%), and passes the marks that were set beforehand.", "check_of_the_search": "Of 139 random reactions that were searched again, with 2.5 times the effort and other random starts, 0 of 263 species and 2 of 32 saddles came out over 4 kJ/mol lower. The largest fall in a barrier was 41 kJ/mol (13%). The reaction enthalpies moved by a mean of 0.1 kJ/mol (0.04%). That leaves out 1 whose repeat hadn't ended.", "products_less_reactants": {"enthalpy_at_298_K_kJ_per_mol": {"ωB97M-V": 442.1, "PBE0-D3(BJ)": 443.9, "r²SCAN-D4": 435.7, "ωB97M(2)": 472.0}, "agreement": "The 4 values agree on its sign. They span 36 kJ/mol, or 8% of ωB97M-V's.", "its_parts_kJ_per_mol": {"ωB97M-V electronic energy": 457.7, "spin–orbit shift": -2.4, "PBE0-D3(BJ) zero-point energy": -15.7, "heating to 298 K": 2.5}, "PBE0-D3(BJ)_entropy_at_298_K_J_per_mol_K": 246, "ωB97M-V_Gibbs_energy_at_1_bar_kJ_per_mol": {"298 K": 369, "500 K": 319, "700 K": 271}, "D3(BJ)_dispersion's_part_of_PBE0's_value_kJ_per_mol": 34.2}, "the_broken_bond_in_PBE0-D3(BJ)": {"ligand": "iPr-fmd", "binds": "by 2 of its 2 possible donor atoms", "distances_Å": {"Pt–N": [2.038, 2.067]}, "sum_of_those_bonds'_orders": 0.93, "ligand's_intrinsic_charge_e": -0.31, "ligand's_Bader_charge_e": -0.37, "electronic_energy_to_part_the_unrelaxed_fragments_kJ_per_mol": 516, "their_relaxation_afterwards_kJ_per_mol": {"the rest": -12, "the ligand": -45}}, "ceilings_on_the_rate": {"method": "A rough ceiling, as no path was searched: the equilibrium constant, times the rate at which the two products would rejoin if every collision of hard spheres 5 Å across did so, and at most kT/h. A barrier to rejoining, a change of spin or the need to line up makes the real rate lower, perhaps by powers of ten. It's the forward rate alone, in the high-pressure limit, so a small molecule at a reactor's pressure can be far slower, and a surface far faster. The rates aren't checked against measurements, and an error of 10 kJ/mol changes one 8-fold at 300 °C. The methods share their entropies, whose error can be tenfold too, and isn't in the spread.", "200 °C": {"log10_of_the_rate_per_s": {"ωB97M-V": -26.4, "PBE0-D3(BJ)": -26.6, "r²SCAN-D4": -25.7, "ωB97M(2)": -29.7}, "spread_across_methods_in_powers_of_ten": 4.0, "in_ωB97M-V": {"set_by": "the products' parting", "ΔH_kJ_per_mol": 441, "log10_of_the_prefactor_of_exp(−ΔH/RT)_per_s": 22.3}}, "300 °C": {"log10_of_the_rate_per_s": {"ωB97M-V": -17.9, "PBE0-D3(BJ)": -18.1, "r²SCAN-D4": -17.3, "ωB97M(2)": -20.6}, "spread_across_methods_in_powers_of_ten": 3.3, "in_ωB97M-V": {"set_by": "the products' parting", "ΔH_kJ_per_mol": 440, "log10_of_the_prefactor_of_exp(−ΔH/RT)_per_s": 22.2}}, "400 °C": {"log10_of_the_rate_per_s": {"ωB97M-V": -12.0, "PBE0-D3(BJ)": -12.1, "r²SCAN-D4": -11.5, "ωB97M(2)": -14.3}, "spread_across_methods_in_powers_of_ten": 2.8, "in_ωB97M-V": {"set_by": "the products' parting", "ΔH_kJ_per_mol": 439, "log10_of_the_prefactor_of_exp(−ΔH/RT)_per_s": 22.1}}}, "species": [{"species": "Pt(iPr-fmd)2", "name": "bis(N,N'-diisopropylformamidinato)platinum", "formula": "C14H30N4Pt", "spin": "singlet", "spins_tried": ["singlet", "triplet"], "starts_relaxed": {"by the learned potential": 54, "by DFT, until clearly higher": 4}, "in_PBE0-D3(BJ)": {"bonds_to_the_centre": [{"ligand": "iPr-fmd", "count": 2, "binds": "by 2 of its 2 possible donor atoms", "distances_Å": {"Pt–N": [2.038, 2.067]}, "sum_of_those_bonds'_orders": 0.93, "ligand's_intrinsic_charge_e": -0.31}], "angles_degrees": {"N–Pt–N": [63, 114, 119, 177]}, "centre's_charge_e": {"intrinsic": 0.61, "Bader": 0.73}, "dipole_moment_D": 0.35, "highest_filled_level_eV": -4.92, "orbital_gap_eV": 4.73, "zero_point_energy_kJ_per_mol": 1140.4, "entropy_at_298_K_J_per_mol_K": 685, "strongest_harmonic_infrared_bands_[cm⁻¹,km/mol]": [[1234, 109], [1252, 121], [1649, 950], [2988, 117], [3133, 210]], "atoms_Å": "Pt 0.000 0.000 0.000; C 3.325 1.601 1.142; C 2.510 0.714 2.074; C 3.152 -0.651 2.256; N 1.154 0.594 1.609; C 0.141 1.191 2.185; N -0.931 1.107 1.436; C -2.267 1.392 1.887; C -2.955 2.384 0.964; C -3.072 0.107 2.022; H 3.317 1.191 0.131; H 4.361 1.677 1.478; H 2.898 2.604 1.096; H 2.467 1.202 3.058; H 3.218 -1.171 1.300; H 4.161 -0.554 2.659; H 2.561 -1.268 2.934; H 0.183 1.689 3.161; H -2.178 1.852 2.882; H -3.063 1.960 -0.035; H -2.374 3.302 0.880; H -3.951 2.632 1.336; H -3.113 -0.407 1.059; H -4.093 0.314 2.349; H -2.605 -0.570 2.738; C -2.226 1.370 -2.694; C -2.427 -0.031 -2.129; C -2.994 -0.974 -3.179; N -1.208 -0.529 -1.546; C -0.268 -1.208 -2.165; N 0.841 -1.177 -1.468; C 1.966 -2.032 -1.742; C 2.046 -3.166 -0.729; C 3.255 -1.232 -1.799; H -3.177 1.811 -3.005; H -1.765 2.019 -1.949; H -1.562 1.333 -3.562; H -3.154 0.033 -1.313; H -3.121 -1.981 -2.777; H -3.967 -0.613 -3.516; H -2.347 -1.029 -4.058; H -0.380 -1.737 -3.115; H 1.794 -2.473 -2.735; H 2.913 -3.802 -0.918; H 1.146 -3.781 -0.769; H 2.125 -2.762 0.282; H 3.185 -0.438 -2.543; H 4.100 -1.876 -2.052; H 3.459 -0.771 -0.833"}}, {"species": "Pt(iPr-fmd)", "name": "(N,N'-diisopropylformamidinato)platinum", "formula": "C7H15N2Pt", "spin": "doublet", "⟨S²⟩_in_ωB97M-V": 0.757, "spins_tried": ["doublet", "quartet"], "starts_relaxed": {"by the learned potential": 46, "by DFT, until clearly higher": 3}, "in_PBE0-D3(BJ)": {"bonds_to_the_centre": [{"ligand": "iPr-fmd", "count": 1, "binds": "by 2 of its 2 possible donor atoms", "distances_Å": {"Pt–N": [2.024, 2.168]}, "sum_of_those_bonds'_orders": 1.14, "ligand's_intrinsic_charge_e": -0.26}], "angles_degrees": {"N–Pt–N": [63]}, "centre's_charge_e": {"intrinsic": 0.26, "Bader": 0.27}, "centre's_intrinsic_spin_population": 0.72, "dipole_moment_D": 1.28, "highest_filled_level_eV": -5.23, "orbital_gap_eV": 3.06, "zero_point_energy_kJ_per_mol": 564.7, "entropy_at_298_K_J_per_mol_K": 490, "strongest_harmonic_infrared_bands_[cm⁻¹,km/mol]": [[1357, 128], [1628, 656], [3045, 83], [3124, 107], [3134, 102]], "atoms_Å": "Pt 0.000 0.000 0.000; C -2.780 -2.469 0.081; C -2.820 -1.231 0.965; C -2.427 -1.558 2.395; N -1.965 -0.198 0.443; C -2.341 0.873 -0.225; N -1.347 1.518 -0.765; C -1.447 2.764 -1.474; C -0.892 2.610 -2.882; C -0.724 3.866 -0.714; H -3.421 -3.257 0.480; H -3.103 -2.234 -0.934; H -1.756 -2.848 0.029; H -3.844 -0.830 0.963; H -3.066 -2.342 2.807; H -1.392 -1.909 2.419; H -2.498 -0.675 3.030; H -3.388 1.182 -0.303; H -2.513 3.031 -1.546; H 0.157 2.309 -2.834; H -0.955 3.550 -3.433; H -1.437 1.843 -3.433; H 0.331 3.606 -0.600; H -1.148 3.993 0.283; H -0.789 4.817 -1.246"}}, {"species": "iPr-fmd", "name": "the neutral radical of the N,N'-diisopropylformamidinato ligand", "formula": "C7H15N2", "smiles": "CC(C)[N]C=NC(C)C", "spin": "doublet", "⟨S²⟩_in_ωB97M-V": 0.785}], "run_times": ["search over shapes, conformers and spins, with the learned potential OrbMol-v2, 3 runs (24 to 49 atoms): 85 to 1,336 s each on 4 vCPUs (AMD EPYC).", "PBE0-D3(BJ) relaxations and vibrations, in the DFT code (49 atoms): 1,433 s on 32 vCPUs (AMD EPYC).", "single points in four functionals, with PBE0's charges and bond orders, in the DFT code (49 atoms): 462 s on 32 vCPUs (AMD EPYC).", "PBE0-D3(BJ) relaxations and vibrations, in the DFT code (25 atoms): 980 s on 16 vCPUs (AMD EPYC).", "single points in four functionals, with PBE0's charges and bond orders, in the DFT code (25 atoms): 508 s on 16 vCPUs (AMD EPYC).", "PBE0-D3(BJ) relaxations and vibrations, in the DFT code (24 atoms): 159 s on 8 vCPUs (AMD EPYC).", "single points in four functionals, with PBE0's charges and bond orders, in the DFT code (24 atoms): 88 s on 8 vCPUs (AMD EPYC).", "PBE0 single points without and with spin–orbit coupling, in the DFT code (49 atoms): 92 s on 16 vCPUs (AMD EPYC).", "PBE0 single points without and with spin–orbit coupling, in the DFT code, 2 runs (24 to 25 atoms): 175 to 270 s each on 8 vCPUs (AMD EPYC).", "PBE0-D3(BJ) single points of the two unrelaxed fragments, in the DFT code (25 atoms): 50 s on 16 vCPUs (AMD EPYC)."]}